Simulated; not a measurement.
{"formula": "Hf3Ti2In", "space_group": "Cmmm", "property": "plasma frequency and Fermi velocity", "method": {"name": "r²SCAN", "program": "The DFT code and BoltzTraP2 26.3.1", "known_error": "In our tests on 28 metals, its plasma frequencies missed the measured ones by 13% in the median and were mostly too high, most of all in the magnets Fe and FeSn, at 1.7 and 2.6 times the measured."}, "notes": ["BoltzTraP2 interpolated the bands from 372 irreducible k-points. The sums over the Fermi surface are at 300 K, without spin–orbit coupling. The plasma frequency is Drude's, unscreened. All electrons are taken to have one mean free path λ, which isn't calculated. Correlations that make electrons heavier are left out.", "These are the figures of the magnetic order that is given, and can change much with that order.", "The remaining notes are on the crystal's structure and ground state.", "r²SCAN can give a metal moments that are too large, or that the real one lacks, and can choose the wrong order."], "values": {"plasma_frequency_eV": 2.36, "rms_fermi_velocity_1e5_m_per_s": 2.59, "resistivity_times_mean_free_path_1e-16_ohm_m2": 24.3, "lowest_plasma_frequency_eV": 1.82, "highest_plasma_frequency_eV": 2.65, "resistivity_times_mean_free_path_along_best_axis_1e-16_ohm_m2": 20.3, "resistivity_times_mean_free_path_along_worst_axis_1e-16_ohm_m2": 39.7}, "structure": {"cell": {"a": 4.574, "b": 13.833, "c": 3.909}, "sites": [["Hf", "2a", 0, 0, 0], ["Hf", "4i", 0, 0.3292, 0], ["Ti", "4j", 0, 0.1712, 0.5], ["In", "2c", 0.5, 0, 0.5]], "relaxed_in": "r²SCAN", "starting_structure": "a calculated one from the Alexandria database"}, "ground_state": {"method": "r²SCAN", "program": "dft", "energy_above_hull_meV_per_atom": 31, "magnetic_order": "antiferromagnetic"}, "notes_on_the_results": {"notes": ["The plasma frequency is 2.65 eV along c, 2.53 along a and 1.82 along b, with a root mean square of 2.36. On their own k-mesh, these sums have 0.66 states per eV and atom at the Fermi level.", "The resistivity times λ is 20.3 × 10⁻¹⁶ Ω m² along a, 20.3 along c and 39.7 along b, with a harmonic mean of 24.3."]}, "run_times": {"this_property": ["r²SCAN single point with band energies, 5 runs (12 atoms, 384 k-points, spin-polarised): from 43 s (bands at 58 k-points) to 91 s (bands at 372 k-points) on 16 vCPUs (AMD EPYC), summing to 6.0 min.", "BoltzTraP2, band interpolation and Boltzmann transport, 3 runs (12 atoms, 18 bands): from 4 s (159 irreducible k-points) to 5 s (372 irreducible k-points) on 4 vCPUs (AMD EPYC), summing to 14 s.", "Together these used 97 vCPU-minutes."]}}